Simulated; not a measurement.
{"formula": "NbZn7", "space_group": "Fm-3m", "property": "orbital make-up of the electronic states", "method": {"name": "r²SCAN, with Löwdin's projections of the states", "program": "our DFT code", "known_error": "In our tests on 61 crystals, our DFT code and VASP agreed within 0.05 eV on a centre and 1 point on a share nine times in ten, but another choice of orbitals often changes a share by 10 to 60% of itself, and typically moves a centre by 0.1 eV, or by 0.3 for an early metal's d and 0.7 for a metal's p."}, "notes": ["Our DFT code projects the states on free atoms' orbitals, made orthogonal by Löwdin's method, and our own script averages over energy, so counts and shares are approximate.", "A shell's centre is the mean energy of the middle 80% of its filled states, over all its element's atoms, and its marks are the means around their 10% and 90% points. Its count includes its share of the bonds, so a formally empty shell has one too.", "In our tests against measurement (in arXiv:1505.05245 and arXiv:2007.11150), r²SCAN put the d states of Zn and Cd 1.6 to 3.2 eV too high.", "Energies are from the Fermi level, and states are counted down to −17 eV. A shell may have gaps between its marks, so its centre is a mean and needn't be a level. Weight in a distant band can pull a mark far out, and the centre too.", "Densities of states are of both spins, and are converged to about 5%, except beside narrow peaks and in dips. Those at the Fermi level are averaged over about 0.1 eV, so beside a steep edge they take in its tail."], "caution": "Some of these results are doubtful; see the notes after them.", "structure": {"cell": {"a": 7.808}, "sites": [["Nb", "4a", 0, 0, 0], ["Zn", "4b", 0.5, 0.5, 0.5], ["Zn", "24d", 0, 0.25, 0.25]], "relaxed_in": "r²SCAN", "starting_structure": "a calculated one from the Alexandria database"}, "values": {"filled_shells": {"Nb 4d": {"electrons_per_atom": 5.5, "centre_eV": -1.48, "lower_mark_eV": -5.7, "upper_mark_eV": -0.3}, "Zn 3d": {"electrons_per_atom": 10.0, "centre_eV": -7.33, "lower_mark_eV": -8.0, "upper_mark_eV": -6.8}}, "states_at_the_fermi_level_per_eV_per_atom": 0.25, "mean_states_per_eV_per_atom_in_ranges_from_the_fermi_level": {"−1.5 to 0 eV": 0.57, "−0.3 to 0 eV": 0.32, "0 to 0.3 eV": 0.19, "0 to 1.5 eV": 0.22}, "shares_at_the_fermi_level_percent": {"Nb 4d": 50, "Zn 3d": 3, "the rest": 47}, "states_at_the_fermi_level_per_eV_per_atom_of_its_element": {"Nb 4d": 1.0, "Zn 3d": 0.009}}, "ground_state": {"method": "r²SCAN", "program": "our DFT code", "energy_above_hull_meV_per_atom": 63, "magnetic_order": "none"}, "notes_on_the_results": {"notes": ["Within 1.5 eV of the Fermi level the density of states, per eV and atom and averaged over about 0.1 eV, is highest (1.23) at −0.75 eV. It stays above half of that from −0.97 to −0.48 eV. Within 1.5 eV of the Fermi level it is lowest (0.18) at +0.15 eV.", "The rest of the states lies in shells that aren't named, such as most elements' outer s, or in no orbital, as between the atoms. At the Fermi level it is so large that the named shells are a poor description. Most metals' empty p shells aren't projected on, so their neighbours' counts and shares take in part of that weight."]}, "run_times": {"this_property": ["Our DFT code, r²SCAN single point with density of states (8 atoms, 8×8×8 k-mesh, 15×15×15 k-mesh for the density of states): 18 s on 4 vCPUs (AMD EPYC)."]}}